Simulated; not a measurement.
{"formula": "CaSc2O4", "space_group": "Pnma", "property": "orbital make-up of the electronic states", "method": {"name": "r²SCAN, with Löwdin's projections of the states", "program": "our DFT code", "known_error": "In our tests on 61 crystals, our DFT code and VASP agreed within 0.05 eV on a centre and 1 point on a share nine times in ten, but another choice of orbitals often changes a share by 10 to 60% of itself, and typically moves a centre by 0.1 eV, or by 0.3 for an early metal's d and 0.7 for a metal's p."}, "notes": ["Our DFT code projects the states on free atoms' orbitals, made orthogonal by Löwdin's method, and our own script averages over energy, so counts and shares are approximate.", "A shell's centre is the mean energy of the middle 80% of its filled states, over all its element's atoms, and its marks are the means around their 10% and 90% points. Its count includes its share of the bonds, so a formally empty shell has one too.", "What a shell has below the lowest energy that is counted, as in the 2s bands of N, O and F, is left out, so its count can be short.", "Energies are from the valence-band top, and states are counted down to −12 eV. A shell may have gaps between its marks, so its centre is a mean and needn't be a level. Weight in a distant band can pull a mark far out, and the centre too.", "The shares of the highest filled and the lowest empty state are means over any states that are degenerate with them. Those within 0.3 eV can differ, since a flatter band nearby can outweigh that state.", "The rest of the states lies in shells that aren't named, such as most elements' outer s, or in no orbital, as between the atoms. Most metals' empty p shells aren't projected on, so their neighbours' counts and shares take in part of that weight.", "The empty d shell of Ca is projected on for the shares, and not for the counts.", "The d shells of Ca and Sc are wide enough to take in part of the neighbours' states, so their weight in the filled states can be too high.", "The remaining notes are on the crystal's structure and ground state.", "The gap in r²SCAN is typically 20 to 30% too narrow, by our tests."], "values": {"filled_shells": {"Sc 3d": {"electrons_per_atom": 1.2, "centre_eV": -2.33, "lower_mark_eV": -3.3, "upper_mark_eV": -1.1}, "O 2p": {"electrons_per_atom": 5.1, "centre_eV": -1.8, "lower_mark_eV": -3.1, "upper_mark_eV": -0.6}}, "shares_within_0.3_eV_of_the_valence_band_top_percent": {"O 2p": 95, "Sc 3d": 2, "Ca 3d": 1, "the rest": 2}, "shares_within_0.3_eV_of_the_conduction_band_bottom_percent": {"Sc 3d": 64, "Ca 3d": 24, "O 2p": 9, "the rest": 3}, "shares_of_the_highest_filled_state_percent": {"O 2p": 97, "Sc 3d": 1, "the rest": 2}, "shares_of_the_lowest_empty_state_percent": {"Sc 3d": 62, "Ca 3d": 27, "O 2p": 8, "the rest": 3}}, "structure": {"cell": {"a": 9.44, "b": 3.137, "c": 11.095}, "sites": [["Ca", "4c", 0.2443, 0.25, 0.1527], ["Sc", "4c", 0.0701, 0.25, 0.3876], ["Sc", "4c", 0.0802, 0.25, 0.893], ["O", "4c", 0.08, 0.25, 0.5756], ["O", "4c", 0.2923, 0.25, 0.828], ["O", "4c", 0.3765, 0.25, 0.524], ["O", "4c", 0.478, 0.25, 0.284]], "relaxed_in": "r²SCAN", "starting_structure": "a measured one from the Crystallography Open Database"}, "ground_state": {"method": "r²SCAN", "program": "our DFT code", "energy_above_hull_meV_per_atom": 0, "magnetic_order": "none"}, "run_times": {"this_property": ["Our DFT code, r²SCAN single point with density of states, 2 runs (28 atoms, 72 k-points, 540-point k-mesh for the density of states): 50 to 52 s each on 16 vCPUs (Intel Xeon).", "Of these, the runs added for the analysis of the shells used 14 vCPU-minutes.", "Of these, the runs added for the analysis of the band edges used 13 vCPU-minutes."]}}